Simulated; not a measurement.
{"material": "amorphous SiO₂/largely crystalline HfO₂ with an oxide layer of 75% Dy and 25% Sn", "family": "dipole layers between amorphous silica and largely crystalline hafnia", "design": {"dopant": "Dy", "codopant": "Sn", "share": 25}, "added_cations_1e14_per_cm2": {"Dy": 5.44, "Sn": 1.81}, "method": "Learned potentials made this structure. NEP89 quenched the two films, and PET-MAD relaxed them, and then, with every mass set to 25 u, melted the middle of the stack at 5000 K, held it at 3200 K for 4.5 ps, cooled it to 1400 K in 9 ps and then to 100 K, and relaxed it. r²SCAN in our DFT code at 500 eV (PAW, Γ point, dipole correction) then relaxed it for up to 12 steps, towards 0.12 eV/Å. Atoms tagged 0 stayed where the potentials put them, and those tagged 2 moved as one body. The undoped stacks' and crystalline oxides' values were calculated beforehand in our DFT code, with the same PAW files. A threshold shift is the vacuum step of a blank, which is the same stack with a layer of HfO₂, less this stack's. The learned potential is poor for open 4f shells, so it melted Y in place of Dy, and only the DFT relaxation tells the two apart. There Dy is trivalent, with its 4f electrons held in the core, so their levels are left out of the gap.", "check_against_measurements": "This method missed its check: for six elements, differences between mean shifts were 0.32 V off, where 0.25 was allowed and predicting no change gives 0.44. That supports a large change's direction, and not its size. The other quantities are unchecked. Measured with Dy alone, in other stacks: about −0.25 V from a 1 nm cap, of which an unknown share reached the interface (Van Elshocht et al., Journal of Vacuum Science and Technology B 27, 209, 2009). No measured shift was compared for Sn.", "limits": "There is no silicon channel, gate metal or fixed charge, and the layer was put at the interface by hand. The potentials have no explicit long-range electrostatics. PET-MAD's energies favour large dipoles more than r²SCAN's do, so it probably exaggerates differences between layers. The slab's free faces can set its gap. The melt's height is fixed by an assumed volume for each oxide, which the added thickness mostly repeats.", "note": "This is one small glass. Its step scatters from glass to glass by 0.6 to 1.2 V, depending on the layer, so only the mean of many is a prediction. A state's shares are as our DFT code divides it among the atoms, and another division would give other shares.", "caution": "Some of these results are doubtful; see the notes after them.", "zero_of_the_shifts": "The blank only adds HfO₂ to HfO₂, which should shift nothing, yet its vacuum step lies 0.26 ± 0.05 V from that of the stack with no layer, for an unknown cause. So the zero of these shifts is unsure by about that much, and those from the blank were mostly more negative than the measured ones. This layer's mean shift is negative from the blank and positive from the stack with no layer, so the calculation doesn't show which way it moves a threshold.", "threshold_shift_of_all_cells_V": {"mean": -0.245, "standard_error": 0.073, "cells": 123, "mean_from_the_stack_with_no_layer": 0.01}, "r2SCAN": {"vacuum_step_hafnia_less_silica_eV": -0.958, "slab_gap_eV": 4.21, "highest_filled_state_shares": {"O": 0.95, "Si": 0.0, "Hf": 0.05, "Dy": 0.0, "Sn": 0.0}, "lowest_empty_state_shares": {"O": 0.58, "Si": 0.03, "Hf": 0.18, "Dy": 0.12, "Sn": 0.09}, "threshold_shift_V": -0.562, "largest_force_left_eV_per_angstrom": 0.134, "dopants": {"Dy": {"effective_coordination_number": 5.13, "oxygen_bond_angstrom": 2.243, "share_of_its_oxygens_on_Si": 0.41, "share_of_its_oxygens_on_Hf": 0.41}, "Sn": {"effective_coordination_number": 5.78, "oxygen_bond_angstrom": 2.049, "share_of_its_oxygens_on_Si": 0.0, "share_of_its_oxygens_on_Hf": 0.7}}, "Si_O_Si_bridges": 44, "oxygens_on_one_Si": 8, "O_O_bonds": 0}, "structure_from_the_learned_potentials": {"cell_angstrom": [10.5, 10.5, 29.0], "elements": "O Si O Si O O O Si O O Si Si O O Si Si O Si O Si O O O O O O Si O O Si Si O Si O O O O O O O O O Si O Si Si Si Si O O O O O O O O Si Si O O O O Si Si O O Si O O O O Si O O Hf O Hf O O O O O O O Hf Hf O Hf O O O O O O O O O O O Hf O Hf O O O Hf Hf O Hf O Hf O O O O Hf O O O O O Hf Hf Hf O Hf O Hf O O O O O Hf Hf O Hf Hf Hf O Hf O Hf O O O O Dy Sn O Dy O Dy Dy O O Sn Dy O Dy O O O O O", "tags": "100110101110011100010110001110011100100000011001011110001000101100111110121121111111111222122111222222212111222122212121222111112221211222211122111111111111111111111", "positions_angstrom": [[7.038, 3.486, 11.632], [8.084, 5.656, 6.52], [2.458, 1.23, 7.717], [1.646, 0.831, 11.865], [4.028, 6.238, 9.9], [4.621, 7.228, 5.426], [2.446, 3.044, 9.746], [8.967, 0.831, 7.105], [2.646, 10.14, 12.395], [7.675, 10.039, 10.376], [2.903, 3.51, 11.2], [7.81, 8.662, 6.722], [7.625, 8.585, 8.355], [6.752, 6.135, 12.035], [1.942, 10.188, 13.924], [6.589, 9.204, 9.492], [8.011, 5.58, 8.149], [2.859, 3.557, 5.688], [8.404, 7.239, 6.194], [3.007, 6.392, 11.205], [5.014, 1.647, 7.163], [7.985, 8.501, 12.488], [6.626, 3.049, 14.901], [6.356, 9.006, 6.09], [0.539, 3.223, 7.885], [4.599, 8.04, 7.889], [5.776, 2.578, 11.199], [8.81, 5.072, 10.675], [3.623, 6.99, 12.517], [5.016, 5.669, 5.84], [3.93, 6.607, 8.315], [10.063, 9.644, 10.96], [1.236, 7.389, 9.133], [2.31, 4.938, 11.556], [9.648, 1.973, 6.156], [4.716, 5.544, 7.417], [2.197, 2.356, 12.175], [10.43, 6.488, 8.873], [6.643, 5.344, 5.756], [5.637, 10.237, 8.679], [2.336, 6.854, 8.073], [2.965, 3.714, 7.299], [6.07, 1.26, 8.31], [4.486, 3.578, 11.28], [6.501, 7.732, 12.179], [10.417, 3.417, 6.366], [4.815, 8.59, 6.36], [8.644, 8.924, 11.069], [9.85, 0.458, 8.399], [8.416, 4.757, 13.442], [9.673, 2.726, 14.764], [8.633, 7.514, 10.273], [1.749, 7.26, 10.651], [3.967, 4.629, 5.093], [7.546, 1.38, 7.663], [0.984, 8.976, 8.965], [9.257, 4.3, 14.782], [3.644, 0.997, 6.575], [3.87, 9.921, 6.144], [9.304, 4.615, 6.136], [5.476, 1.43, 12.258], [1.226, 3.705, 5.384], [8.937, 6.142, 9.441], [7.776, 4.871, 11.944], [8.76, 9.914, 6.317], [3.258, 1.998, 5.328], [0.215, 10.236, 9.565], [5.785, 8.142, 13.562], [5.966, 2.156, 9.639], [5.951, 8.257, 10.686], [1.631, 8.801, 14.633], [2.073, 2.758, 8.251], [8.587, 7.734, 20.064], [3.252, 9.106, 22.086], [8.551, 3.841, 18.573], [8.408, 4.399, 16.236], [1.499, 7.991, 22.371], [10.462, 5.338, 14.868], [8.82, 8.353, 16.254], [4.888, 8.807, 16.239], [3.14, 7.689, 18.302], [2.776, 0.778, 14.785], [6.649, 5.036, 18.097], [5.193, 10.445, 19.536], [3.332, 0.993, 19.787], [3.272, 6.322, 19.792], [5.136, 2.365, 20.247], [10.25, 0.078, 23.474], [8.498, 4.176, 23.9], [4.997, 4.175, 23.907], [1.481, 7.711, 20.292], [8.501, 1.37, 23.849], [1.502, 9.43, 23.898], [4.976, 7.734, 20.169], [1.562, 5.194, 19.987], [10.277, 4.913, 18.269], [10.249, 9.106, 22.085], [8.498, 9.428, 23.9], [4.999, 6.618, 23.85], [3.251, 5.326, 23.476], [10.246, 1.328, 21.889], [3.252, 0.075, 23.477], [1.496, 6.62, 23.843], [8.482, 2.513, 20.213], [1.495, 1.371, 23.846], [10.226, 1.071, 19.75], [6.355, 4.622, 16.027], [1.518, 10.46, 20.164], [6.75, 0.076, 23.476], [3.252, 3.856, 22.085], [8.498, 2.74, 22.374], [6.71, 7.885, 18.227], [6.746, 3.857, 22.086], [3.251, 1.329, 21.894], [5.0, 9.427, 23.903], [10.292, 6.331, 19.768], [6.744, 6.58, 21.894], [10.387, 10.131, 18.197], [6.747, 9.107, 22.084], [1.307, 2.474, 20.2], [10.249, 6.578, 21.89], [8.498, 7.991, 22.374], [6.748, 5.325, 23.478], [1.531, 9.037, 18.746], [3.228, 2.518, 18.569], [8.639, 8.955, 18.263], [8.511, 10.407, 19.947], [4.801, 8.866, 18.235], [1.502, 4.178, 23.9], [3.251, 6.579, 21.892], [5.003, 1.37, 23.852], [10.005, 2.367, 18.155], [8.501, 6.617, 23.844], [4.965, 3.691, 18.723], [6.726, 6.482, 19.732], [10.25, 3.854, 22.085], [4.999, 7.989, 22.375], [1.501, 2.74, 22.372], [10.25, 5.326, 23.473], [3.349, 5.009, 18.141], [6.903, 1.056, 19.621], [6.907, 2.505, 18.106], [4.998, 2.739, 22.377], [6.748, 1.331, 21.892], [6.677, 0.454, 14.942], [3.113, 10.189, 18.193], [8.442, 5.257, 19.983], [4.954, 1.767, 14.277], [3.277, 4.738, 16.037], [5.015, 5.9, 15.401], [3.793, 7.613, 14.546], [2.342, 6.446, 15.738], [6.861, 8.933, 15.374], [1.436, 2.611, 14.571], [1.675, 3.547, 16.544], [0.071, 7.575, 18.113], [1.434, 3.675, 18.537], [7.954, 1.673, 16.072], [4.841, 3.497, 16.684], [0.289, 7.205, 15.834], [7.419, 10.46, 17.621], [1.193, 0.805, 10.328], [5.026, 5.21, 20.066], [0.688, 0.646, 13.253], [3.372, 3.565, 14.398]]}, "structure_after_r2SCAN": {"cell_angstrom": [10.5, 10.5, 29.0], "elements": "O Si O Si O O O Si O O Si Si O O Si Si O Si O Si O O O O O O Si O O Si Si O Si O O O O O O O O O Si O Si Si Si Si O O O O O O O O Si Si O O O O Si Si O O Si O O O O Si O O Hf O Hf O O O O O O O Hf Hf O Hf O O O O O O O O O O O Hf O Hf O O O Hf Hf O Hf O Hf O O O O Hf O O O O O Hf Hf Hf O Hf O Hf O O O O O Hf Hf O Hf Hf Hf O Hf O Hf O O O O Dy Sn O Dy O Dy Dy O O Sn Dy O Dy O O O O O", "tags": "100110101110011100010110001110011100100000011001011110001000101100111110121121111111111222122111222222212111222122212121222111112221211222211122111111111111111111111", "positions_angstrom": [[7.123, 3.454, 11.632], [8.084, 5.656, 6.52], [2.458, 1.23, 7.717], [1.779, 0.8, 11.766], [4.031, 6.232, 9.889], [4.621, 7.228, 5.426], [2.478, 3.079, 9.723], [8.967, 0.831, 7.105], [2.797, 10.101, 12.218], [7.67, 10.022, 10.392], [2.999, 3.528, 11.163], [7.81, 8.662, 6.722], [7.625, 8.585, 8.355], [6.758, 6.088, 11.925], [2.184, 10.16, 13.786], [6.599, 9.212, 9.469], [8.011, 5.58, 8.149], [2.859, 3.557, 5.688], [8.404, 7.239, 6.194], [3.026, 6.393, 11.202], [5.014, 1.647, 7.163], [8.04, 8.427, 12.452], [7.052, 2.986, 14.661], [6.356, 9.006, 6.09], [0.539, 3.223, 7.885], [4.599, 8.04, 7.889], [5.831, 2.592, 11.172], [8.867, 5.051, 10.63], [3.682, 7.014, 12.475], [5.016, 5.669, 5.84], [3.93, 6.607, 8.315], [10.078, 9.663, 10.952], [1.239, 7.387, 9.136], [2.364, 4.927, 11.565], [9.648, 1.973, 6.156], [4.716, 5.544, 7.417], [2.324, 2.317, 12.075], [10.43, 6.488, 8.873], [6.643, 5.344, 5.756], [5.637, 10.237, 8.679], [2.336, 6.854, 8.073], [2.965, 3.714, 7.299], [6.07, 1.26, 8.31], [4.578, 3.627, 11.181], [6.524, 7.68, 12.039], [10.417, 3.417, 6.366], [4.815, 8.59, 6.36], [8.677, 8.917, 11.042], [9.85, 0.458, 8.399], [8.493, 4.891, 13.376], [9.938, 2.71, 14.384], [8.645, 7.51, 10.247], [1.743, 7.236, 10.654], [3.967, 4.629, 5.093], [7.546, 1.38, 7.663], [0.984, 8.976, 8.965], [9.589, 4.284, 14.462], [3.644, 0.997, 6.575], [3.87, 9.921, 6.144], [9.304, 4.615, 6.136], [5.508, 1.434, 12.204], [1.226, 3.705, 5.384], [8.949, 6.138, 9.418], [7.822, 4.865, 11.872], [8.76, 9.914, 6.317], [3.258, 1.998, 5.328], [0.226, 10.242, 9.55], [5.833, 8.206, 13.36], [6.016, 2.168, 9.618], [5.962, 8.206, 10.584], [1.894, 8.775, 14.514], [2.073, 2.758, 8.251], [9.062, 7.713, 19.662], [3.728, 9.09, 21.661], [8.976, 3.798, 18.14], [8.856, 4.469, 15.945], [1.975, 7.975, 21.946], [10.89, 5.193, 14.384], [9.209, 8.328, 15.867], [5.343, 8.864, 15.917], [3.654, 7.681, 17.878], [3.047, 0.731, 14.627], [7.068, 5.015, 17.673], [5.647, 10.423, 19.228], [3.802, 0.943, 19.383], [3.762, 6.349, 19.39], [5.617, 2.354, 19.848], [10.726, 0.062, 23.049], [8.975, 4.16, 23.475], [5.474, 4.159, 23.483], [1.955, 7.722, 19.853], [8.977, 1.354, 23.424], [1.978, 9.414, 23.473], [5.448, 7.721, 19.771], [2.058, 5.222, 19.663], [10.779, 4.746, 17.976], [10.725, 9.09, 21.66], [8.974, 9.412, 23.475], [5.475, 6.602, 23.426], [3.727, 5.31, 23.051], [10.723, 1.312, 21.465], [3.728, 0.059, 23.052], [1.972, 6.604, 23.418], [8.949, 2.502, 19.802], [1.972, 1.355, 23.422], [10.642, 1.05, 19.264], [6.784, 4.652, 15.608], [1.966, 10.454, 19.689], [7.226, 0.06, 23.052], [3.728, 3.84, 21.66], [8.974, 2.724, 21.949], [7.174, 7.82, 17.832], [7.222, 3.841, 21.662], [3.727, 1.313, 21.469], [5.476, 9.411, 23.479], [10.748, 6.289, 19.372], [7.22, 6.564, 21.47], [10.827, 10.061, 17.756], [7.223, 9.091, 21.659], [1.693, 2.469, 19.723], [10.725, 6.562, 21.465], [8.974, 7.975, 21.949], [7.224, 5.309, 23.053], [1.997, 9.015, 18.29], [3.733, 2.484, 18.192], [9.062, 8.919, 17.88], [8.986, 10.377, 19.562], [5.312, 8.88, 17.894], [1.978, 4.162, 23.475], [3.727, 6.563, 21.468], [5.479, 1.354, 23.428], [10.09, 2.142, 17.576], [8.977, 6.601, 23.419], [5.462, 3.661, 18.326], [7.194, 6.436, 19.325], [10.727, 3.838, 21.66], [5.476, 7.973, 21.95], [1.977, 2.724, 21.948], [10.726, 5.31, 23.048], [3.788, 4.977, 17.782], [7.364, 1.03, 19.243], [7.266, 2.487, 17.733], [5.475, 2.723, 21.952], [7.224, 1.315, 21.468], [7.072, 0.422, 14.648], [3.608, 10.171, 17.788], [8.891, 5.247, 19.544], [5.26, 1.717, 14.274], [3.666, 4.701, 15.658], [5.348, 5.902, 15.078], [4.034, 7.676, 14.489], [2.628, 6.359, 15.527], [7.265, 8.902, 14.931], [1.702, 2.589, 14.37], [2.089, 3.495, 16.272], [0.508, 7.484, 17.702], [2.048, 3.751, 18.232], [8.389, 1.616, 15.801], [5.245, 3.494, 16.268], [0.588, 7.089, 15.461], [7.771, 10.406, 17.326], [1.228, 0.81, 10.265], [5.494, 5.192, 19.662], [0.885, 0.59, 13.19], [3.679, 3.494, 14.074]]}, "notes_on_the_results": {"known_limit": "Where our DFT code holds a lanthanide's 4f shell in the core, it uses pslibrary's PAW files with an added f projector. That projector was set by agreement with VASP, so a repeat in VASP isn't wholly independent. "}, "run_times": ["melt and quench of 2 cells with the learned potential PET-MAD, 64 runs (165 atoms): 2,145 to 5,283 s each on 4 vCPUs (AMD EPYC, Intel Xeon).", "r²SCAN relaxation in our DFT code, 126 runs (165 atoms): 118 to 1,327 s each on 16 vCPUs (AMD EPYC, Intel Xeon).", "HSE06 single point in our DFT code, 4 runs (165 atoms): 868 to 1,175 s each on 16 vCPUs (AMD EPYC, Intel Xeon)."]}